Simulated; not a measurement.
{"formula": "Cu2HgGeS4", "space_group": "Pmn2_1", "property": "point defect", "of": {"defect": "La on Hg's site"}, "method": {"name": "HSE06 supercell at one k-point, with the atoms held where r²SCAN left them after a search in PBEsol, and corrected for its size", "program": "VASP 6.6.1, with our DFT code for the band gap and the permittivities, and pydefect 0.10.1 for the correction", "known_error": "Twenty donors' levels were 0.13 eV from measured ones on average, but the eight deeper than 0.1 eV were 0.3 off and the worst 1.2."}, "notes": ["Only the nearest neighbours are listed, so longer bonds may be left out.", "A shallow level's depth isn't the hybrid's own, since the model takes its mass and permittivity from the study in r²SCAN.", "The remaining notes are on the crystal's structure and ground state.", "r²SCAN puts Cu's and Ag's filled d levels too high, so such a compound's gap is typically 0.6 to 1.1 eV too narrow, and can close."], "caution": "Some of these results are doubtful; see the notes after them.", "values": {"host_band_gap_eV": 1.19, "stable_charges": [1, 0], "transition_levels": [{"charges": "+1/0", "above_valence_band_eV": 1.18, "below_conduction_band_eV": 0.01, "kind": "shallow donor"}]}, "structure": {"cell": {"a": 7.704, "b": 6.544, "c": 6.316}, "sites": [["Cu", "4b", 0.2495, 0.1698, 0], ["Hg", "2a", 0, 0.3448, 0.4947], ["Ge", "2a", 0, 0.6776, 0.0033], ["S", "2a", 0, 0.3432, 0.091], ["S", "2a", 0, 0.7088, 0.6479], ["S", "4b", 0.2297, 0.8446, 0.1382]], "relaxed_in": "r²SCAN", "starting_structure": "a calculated one from the Materials Project"}, "ground_state": {"method": "r²SCAN", "program": "our DFT code", "energy_above_hull_meV_per_atom": 1, "magnetic_order": "none"}, "notes_on_the_results": {"notes": ["Charges from +1 to −1 were calculated, in a supercell of 64 atoms whose images lie 11.9 Å apart. There, at one mean-value k-point, away from Γ, VASP relaxed eleven defect structures with PBEsol, and then, with r²SCAN, the best at each charge that the defect held. A relaxation stops, often at its first step in the second functional, once it is predicted to gain under 4 meV more in the first or 8 meV in the second, and that gain is counted. One that runs out of steps may have up to 50 meV left. The size correction (after Kumagai and Oba) uses a static permittivity of 11.6 to 15.2 by axis, from our DFT code's perturbation theory with r²SCAN. That functional gives this crystal a direct gap of only 0.36 eV, so the permittivity is a rough one, from a coarse k-mesh that avoids the points of high symmetry.", "VASP then ran HSE06 on two of the defect's structures and on the perfect cell, with the atoms held. Those are the states that were stable in r²SCAN or might become so, with any other spin that lay lowest in PBEsol but that neither of the two could hold, and the hybrid hasn't tested any other charge. The valence-band top is the perfect cell's highest level, moved by r²SCAN's step from its k-point to the true top, and the gap of 1.2 eV is HSE06's by our DFT code. These values leave out spin–orbit coupling, which narrows the ground state's gap by 0.02 eV.", "As the Fermi level rises through the gap, the defect's charge goes from +1 to 0. (+1/0) is shallow: no deeper state of its electron was found, and a hydrogen-like model with a calculated band mass of 0.13 free-electron masses binds it by roughly 0.01 eV. No negative state was found to be stable in the gap.", "Counting from the valence-band top, the study from r²SCAN's energies, in the same gap, has (+1/0) shallow, about 0.01 eV from the conduction-band bottom by a hydrogen-like model.", "At a charge of +1, it has 4 S at 2.74 to 2.84 Å, where Hg had 4 S at 2.55 to 2.59 Å, and lies 0.5 Å off the site.", "In HSE06 some of the charge is in a band at a charge of 0, so that state is left out.", "Where La has a partly filled d or f shell, its levels are less sure, since its structures and spins come from semilocal functionals, and a hybrid too can misplace such a shell. At a charge of −1 the extra electrons spread widely from each of the search's usual starting structures that settled in PBEsol, whose conduction band lies too low. So four distorted starting structures were relaxed again at a k-point where that band lies 0.40 eV higher. The lowest structure that kept those electrons localised was relaxed in r²SCAN at the usual k-point, and kept them there too.", "These further numbers aren't settled. A state at a charge of 0 isn't counted, since some of the charge is in a band. If it is counted, then by HSE06's own states, at +1 and 0, (+1/0) lies 0.53 eV inside the conduction band. The energy of so spread an electron depends on the cell. At its one k-point, the perfect crystal's lowest empty level lies 0.85 eV above the conduction-band bottom, and the electron gains up to 0.10 eV by exchange with itself.", "Another form of this crystal is 2 meV per atom lower, so this one may be unstable to a distortion that this supercell can't hold."]}, "run_times": {"this_property": ["Our DFT code, r²SCAN single point (16 atoms, 36 k-points): 14 s on 4 vCPUs (AMD EPYC).", "Our DFT code, HSE06 single point with band energies (16 atoms, 54 k-points, bands at 1 k-point): 3.7 min on 16 vCPUs (AMD EPYC).", "Our DFT code, r²SCAN single point with band energies (16 atoms, 64 k-points, bands at 4 k-points): 24 s on 4 vCPUs (AMD EPYC).", "Our DFT code, r²SCAN DFPT permittivity and Born charges with their ground state (16 atoms, 36 k-points): 5.1 min on 16 vCPUs (AMD EPYC).", "Our DFT code, r²SCAN DFPT Γ-point phonons with their ground state (16 atoms, 36 k-points): 39 min on 16 vCPUs (AMD EPYC).", "pydefect, finite-size charge corrections, 12 runs: 2 to 3 s each on 4 vCPUs, summing to 25 s.", "Its runs, timed or not, include those on the perfect crystal, and the semilocal search for the defect's structures."]}}